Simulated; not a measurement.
{"formula": "Ba2FeO3F", "space_group": "P4/nmm", "property": "band gap and magnetic moments under pressure", "method": {"name": "r²SCAN+U (U = 2.5 eV on Fe), from cells of slightly less and more volume with the shape and atoms relaxed, at 0 K", "program": "dft", "known_error": "In our tests of r²SCAN on nine mostly stiff crystals without moments, the gap's dE/d ln V was on average 1.0 eV from the measured one and its dE/dP 7 meV per GPa, though a soft crystal's error per GPa can be many times that, and those tests say nothing of a magnet's slopes."}, "notes": ["The remaining notes are on the crystal's structure and ground state.", "In our tests on oxides, the gap in r²SCAN with a U missed measured ones by 0.5 eV on average, and was about as often too wide as too narrow.", "r²SCAN+U can choose the wrong magnetic order, or give one to a crystal that really has none."], "caution": "Some of these results are doubtful; see the notes after them.", "structure": {"origin_choice": 2, "cell": {"a": 3.977, "c": 14.068}, "sites": [["Ba", "2c", 0.25, 0.25, 0.1044], ["Ba", "2c", 0.25, 0.25, 0.3773], ["Fe", "2c", 0.25, 0.25, 0.7738], ["O", "2c", 0.25, 0.25, 0.9098], ["O", "4f", 0.75, 0.25, 0.25], ["F", "2c", 0.25, 0.25, 0.572]], "relaxed_in": "r²SCAN+U (U = 2.5 eV on Fe)", "starting_structure": "a calculated one from the Open Quantum Materials Database"}, "values": {"gap_slope_with_pressure_meV_per_GPa": -2.1, "gap_slope_with_log_volume_eV": 0.19, "least_direct_gap_slope_with_log_volume_eV": 0.06, "log_moment_slope_with_log_volume": 0.09, "hydrostatic_bulk_modulus_GPa": 92.7}, "ground_state": {"method": "r²SCAN+U", "program": "dft", "energy_above_hull_meV_per_atom": 0, "band_gap_eV": 2.8, "magnetic_order": "antiferromagnetic"}, "notes_on_the_results": {"notes": ["With 2% less and more volume (steps of 0.02 in ln V), and the shape and atoms relaxed, in the same magnetic order, the pressure changes by +1.95 and −1.76 GPa, which is a bulk modulus of 92.7 GPa. Each 1% of volume changes a by 0.27% and c by 0.45%.", "The r²SCAN+U gap changes by −4 meV when squeezed and by +3 meV when stretched, so dE/d ln V is 0.19 eV and dE/dP is −2.1 meV per GPa.", "The least direct gap changes by −2 meV when squeezed and by +1 meV when stretched, so its dE/d ln V is 0.06 eV and its dE/dP is −0.7 meV per GPa.", "The integral of the spin density's size, which is 0.65 μB per atom, changes by −0.19% when squeezed and by +0.19% when stretched, so d ln m/d ln V is 0.09.", "A slope of under 1 eV in the volume is within the method's error, so even its sign is unsure."]}, "run_times": {"this_property": ["r²SCAN+U relaxation in a fixed cell, 6 runs (28 atoms, 100 k-points, spin-polarised): from 27 s (2 steps) to 49 s (5 steps) on 16 vCPUs (AMD EPYC), summing to 4.0 min.", "r²SCAN+U single point with band energies, 3 runs (28 atoms, 100 k-points, spin-polarised): from 26 s (bands at 24 k-points) to 48 s (bands at 42 k-points) on 16 vCPUs (AMD EPYC), summing to 1.8 min.", "Together these used 94 vCPU-minutes."]}}